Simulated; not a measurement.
{"formula": "C10H8CdN2O2S2", "space_group": "P2_1/c", "property": "Bader charges", "method": {"name": "r²SCAN+rVV10, with Bader's analysis of the density", "program": "our DFT code", "known_error": "In our tests on over 100 crystals, our DFT code's and VASP's mean charges of an element differed by 0.01 e in the median, and by about 0.3 e at most, in perchlorates, where our DFT code's match a calculation with all the electrons."}, "notes": ["Sites are numbered by element in the order of the structure's list, and are given only where an element's atoms differ by 0.05 e or more.", "A Bader charge is not an oxidation state: in a salt it's usually smaller, and in an alloy it also counts how the atoms share the space.", "Our own script averages the atoms' charges, and gives any maximum of the density on a bond between two like atoms of a non-metal or metalloid to those atoms.", "The remaining notes are on the crystal's structure and ground state.", "The gap in r²SCAN+rVV10 is typically 20 to 30% too narrow, by our tests."], "values": {"mean_charges_e": {"N": -0.7, "H": 0.1, "Cd": 1.13, "C": 0.13, "O": -0.67, "S": -0.24}, "charges_of_unlike_sites_e": {"H1": 0.09, "H2": 0.09, "H3": 0.17, "H4": 0.08, "C1": 0.01, "C2": -0.02, "C3": 0.41, "C4": 0.22, "C5": 0.01}, "mean_basin_volumes_Å3": {"N": 9.6, "H": 6.1, "Cd": 16.5, "C": 10.7, "O": 15.0, "S": 27.6}}, "structure": {"cell": {"a": 3.757, "b": 18.602, "c": 8.623, "beta": 112.02}, "sites": [["N", "4e", 0.0122, 0.0748, 0.3262], ["H", "4e", 0.1661, 0.7575, 0.0058], ["H", "4e", 0.2554, 0.1625, 0.69], ["H", "4e", 0.3657, 0.0476, 0.5659], ["H", "4e", 0.4753, 0.7275, 0.3063], ["Cd", "2a", 0, 0, 0], ["C", "4e", 0.1195, 0.1541, 0.5563], ["C", "4e", 0.1152, 0.7056, 0.0509], ["C", "4e", 0.1807, 0.0898, 0.492], ["C", "4e", 0.2316, 0.6234, 0.2839], ["C", "4e", 0.2873, 0.6895, 0.2189], ["O", "4e", 0.0876, 0.0118, 0.2762], ["S", "4e", 0.46, 0.6032, 0.4937]], "relaxed_in": "r²SCAN+rVV10", "starting_structure": "a measured one from the Crystallography Open Database"}, "ground_state": {"method": "r²SCAN+rVV10", "program": "our DFT code", "energy_above_hull_meV_per_atom": 353, "magnetic_order": "none"}, "run_times": {"this_property": ["Our DFT code, r²SCAN+rVV10 single point with Bader charges (50 atoms, 80 k-points): 37 s on 16 vCPUs (AMD EPYC)."]}}